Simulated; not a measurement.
{"formula": "Rb2PdVS4", "space_group": "Fddd", "property": "band gap", "method": {"name": "HSE06, without phonons or spin–orbit coupling", "program": "dft", "known_error": "We have no test on such magnets, and in our tests on 44 magnetic insulators of 3d metals HSE06 missed the measured gap by 0.7 eV on average."}, "notes": ["Whether the gap is direct is judged in the zone of the magnetic cell, which is twice as large as the crystal's primitive cell and folds its bands."], "caution": "Some of these results are doubtful; see the notes after them.", "values": {"band_gap_eV": 0.84, "gap_type": "direct", "least_direct_gap_eV": 0.84, "sizes_of_the_largest_moments_within_atomic_spheres_μB": {"Pd": 0.42}}, "structure": {"origin_choice": 2, "cell": {"a": 5.606, "b": 13.246, "c": 22.542}, "sites": [["Rb", "16g", 0.125, 0.125, 0.3009], ["Pd", "8a", 0.125, 0.125, 0.125], ["V", "8b", 0.125, 0.125, 0.625], ["S", "32h", 0.0974, 0.2754, 0.8214]], "relaxed_in": "r²SCAN+rVV10", "starting_structure": "a calculated one from the Alexandria database"}, "ground_state": {"method": "r²SCAN+rVV10", "program": "dft", "energy_above_hull_meV_per_atom": 69, "band_gap_eV": 0.0, "magnetic_order": "antiferromagnetic"}, "notes_on_the_results": {"notes": ["HSE06 can hold up moments and open a false gap in a compound of a 4d or 5d metal that is really a metal, as many ruthenates and molybdates are.", "The structure was relaxed as a metal's, since r²SCAN+rVV10 leaves it no gap.", "The remaining notes are on the crystal's structure and ground state.", "Only some starts reach its moments, and DFT often gives such a metal moments that the real one lacks, so this one's may not be real.", "In its magnetic order, a distortion strains the crystal by up to 0.5% and shifts atoms by up to 0.04 Å, which is averaged out in the structure that is given."]}, "run_times": {"this_property": ["HSE06 single point with band energies, 5 runs (32 atoms, 12 k-points, spin-polarised): from 2.1 min (bands at 10 k-points) to 5.2 min (bands at 15 k-points) on 32 vCPUs (Intel Xeon), summing to 19 min.", "PBEsol+U single point, 2 runs (32 atoms, 4 k-points, spin-polarised): 18 to 32 s each on 4 vCPUs (Intel Xeon).", "PBEsol+U search for the lowest filling of the orbitals (32 atoms, 4 k-points, spin-polarised, light settings): 98 s on 4 vCPUs (Intel Xeon).", "Together these used 10 vCPU-hours."]}}